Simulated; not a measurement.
{"formula": "MoN", "space_group": "P6_3/mmc", "property": "lattice thermal conductivity", "of": {"temperature_K": 600}, "method": {"name": "the phonons' Boltzmann equation with three-phonon, four-phonon and isotope scattering but none by electrons, and wave-like tunnelling between branches, on forces from r²SCAN", "program": "The DFT code, phono3py 4.13 and FourPhonon 1.3, with our own scripts for the force constants", "known_error": "In our test on six metals, against the lattice's part in published calculations that have the electrons' scattering, three came within 15% and three were about 2 to 4 times too high, and four carbides and nitrides that we checked for their high values were 4 to 9 times too high."}, "notes": ["The conductivity is a mean over directions, for the perfect lattice as it is at 0 K, whether or not that survives to this temperature.", "The force constants were fitted to the forces in 78 randomly displaced supercells, without the long-range forces of Born charges, which need a gap.", "In r²SCAN the crystal has no gap, or one of under 0.1 eV. Heat that electrons carry, which is most of a good metal's, is left out, and so is their scattering of phonons. In our test, InAs, InSb and black phosphorus, whose calculated gaps are under 0.1 eV, came within 13% of their measured conductivities. Cu, TiC and θ-TaN came within 15% of the lattice's part in published calculations that have that scattering, but W was 4 times as high. Al was about 2 to 3.5 times as high as published even without it.", "The strongest bonds set the cubic forces' share, which says little of a loosely held atom.", "The carriers' medians are weighted by the heat that each mode carries, and that of the free path needn't be the product of the other two. These medians follow whichever modes still carry the heat, so more scattering can raise them.", "Branches are counted from the lowest at each wavevector.", "The phonons' mesh has 1,445 wavevectors, and a listed mode's share of the heat is that of all its equivalent wavevectors together. The modes nearest Γ also stand for the longer waves that the mesh misses, so their shares, and those of the lowest frequencies, depend on the mesh. The four-phonon rates are sampled at random, so the lifetime and share of a mode that is scattered mostly that way can be far off.", "Tunnelling between branches is in the conductivity, and is left out of the shares of the heat and of the medians. Tunnelling isn't calculated again for any figure in grains, with one isotope or without four-phonon scattering.", "The grains' walls are taken to scatter every phonon.", "The heat capacity and the diffusivity too are the vibrations' alone.", "The supercells' electrons are smeared by 0.2 eV, which weakens any anomaly that comes from the Fermi surface.", "Wavevectors q are in the reciprocal axes of the conventional cell."], "caution": "The crystal's structure or ground state is in some doubt; see the notes after the results.", "values": {"conductivity_W_per_m_K": 12, "conductivity_by_axis_W_per_m_K": {"a": 13, "b": 13, "c": 9.6}, "isotopically_pure_conductivity_W_per_m_K": 13, "conductivity_in_100_nm_grains_W_per_m_K": 9.5, "lattice_thermal_diffusivity_mm2_per_s": 3.1, "isochoric_heat_capacity_MJ_per_m3_K": 3.85, "heat_carriers": {"median_free_path_nm": 13, "median_speed_km_per_s": 3.4, "median_lifetime_ps": 4.0, "percent_of_heat_capacity_that_carries_half_the_heat": 3.2}, "frequency_below_which_heat_is_carried_cm-1": {"50%": 153, "90%": 252}, "percent_of_heat_by_frequency_cm-1": {"0 to 50": 5, "50 to 100": 18, "100 to 150": 25, "150 to 200": 26, "200 to 250": 16, "250 to 300": 4, "300 to 350": 0, "350 to 400": 0, "400 to 450": 0, "450 to 500": 2, "over 500": 4}, "percent_of_heat_by_branch": {"1": 13, "2": 14, "3": 17, "4": 8, "5": 11, "6": 5, "7 to 24": 32}, "modes_that_carry_the_most_heat": [{"branch": 3, "at": "q = (1/17, 0, 0)", "equivalent_wavevectors": 6, "frequency_cm-1": 66, "speed_km_per_s": 8.1, "lifetime_ps": 23, "percent_of_heat": 5.5}, {"branch": 3, "at": "q = (1/17, 0, 1/5)", "equivalent_wavevectors": 12, "frequency_cm-1": 84, "speed_km_per_s": 8.0, "lifetime_ps": 5.9, "percent_of_heat": 2.3}, {"branch": 2, "at": "q = (1/17, 0, 1/5)", "equivalent_wavevectors": 12, "frequency_cm-1": 48, "speed_km_per_s": 4.9, "lifetime_ps": 15, "percent_of_heat": 2.2}, {"branch": 3, "at": "q = (0, 0, 1/5)", "equivalent_wavevectors": 2, "frequency_cm-1": 53, "speed_km_per_s": 9.0, "lifetime_ps": 19, "percent_of_heat": 1.4}, {"branch": 5, "at": "q = (2/17, 1/17, 1/5)", "equivalent_wavevectors": 24, "frequency_cm-1": 163, "speed_km_per_s": 5.3, "lifetime_ps": 5.1, "percent_of_heat": 1.3}, {"branch": 3, "at": "q = (1/17, 1/17, 0)", "equivalent_wavevectors": 6, "frequency_cm-1": 110, "speed_km_per_s": 7.4, "lifetime_ps": 8.2, "percent_of_heat": 1.2}, {"branch": 5, "at": "q = (1/17, 0, 2/5)", "equivalent_wavevectors": 12, "frequency_cm-1": 120, "speed_km_per_s": 7.4, "lifetime_ps": 4.6, "percent_of_heat": 1.2}, {"branch": 1, "at": "q = (2/17, 1/17, 1/5)", "equivalent_wavevectors": 24, "frequency_cm-1": 101, "speed_km_per_s": 4.4, "lifetime_ps": 6.5, "percent_of_heat": 1.1}], "heat_capacity_weighted_anharmonic_linewidth_percent_of_frequency": 1.9, "cubic_forces_at_classical_thermal_displacements_percent_of_harmonic": 20, "four_phonon_percent_of_heat_carrying_phonons_scattering": 18, "tunnelling_percent_of_conductivity": 3}, "structure": {"cell": {"a": 2.846, "c": 11.391}, "sites": [["Mo", "2a", 0, 0, 0], ["Mo", "2b", 0, 0, 0.25], ["N", "4f", "1/3", "2/3", 0.1301]], "relaxed_in": "r²SCAN", "starting_structure": "a calculated one from the Materials Project"}, "ground_state": {"method": "r²SCAN", "program": "dft", "energy_above_hull_meV_per_atom": 47, "magnetic_order": "none"}, "notes_on_the_results": {"notes": ["The conductivity would be 31% higher without four-phonon scattering, and 1% lower in the relaxation-time approximation.", "Our own correction for the longest sound waves, which phono3py's mesh samples poorly, gives 6% of the conductivity.", "A separate calculation of its harmonic spectrum, by frozen waves, found no imaginary mode at its own wavevectors.", "The remaining notes are on the crystal's structure and ground state.", "Another structure of this formula, a measured one (COD 1532798) in space group P6_3mc, lies 14 meV per atom below the crystal."]}, "run_times": {"this_property": ["Drawing of randomly displaced supercells: 1 s on 4 vCPUs (AMD EPYC).", "r²SCAN single point, 82 runs: from 9 s (24 atoms, 75 k-points) to 95 s (40 atoms, 108 k-points) on 16 vCPUs, summing to 50 min.", "phono3py and FourPhonon, phonon Boltzmann transport with three-phonon scattering and randomly sampled four-phonon processes, after a fit of force constants to given forces (8 atoms, 1,445 three-phonon q-points): 4.8 min on 16 vCPUs (Intel Xeon).", "Together these used 15 vCPU-hours."]}}